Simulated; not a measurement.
{"material": "amorphous Si₆₅Al₂₅B₁₀ oxynitride with 50% N", "family": "silicate glasses and oxynitrides", "design": {"base": "Si", "second": "B", "second_percent": 10, "third": "Al", "third_percent": 25, "fourth": null, "fourth_percent": 0, "nitrogen": 50}, "nominal_atomic_percent": {"Al": 10.16, "B": 4.07, "N": 29.67, "O": 29.67, "Si": 26.42}, "method": "One cell of this glass, which learned potentials quenched from the melt and DFT then relaxed. One cell's values scatter about the glass's. Springs kept the hot anions from pairing. So fast a quench leaves more disorder than a real glass has, and the composition may really crystallise or unmix. VASP then calculated the cells in r²SCAN+rVV10 at one k-point, without spin. A cell counts as relaxed if no force is over 0.15 eV/Å. A learned potential proposes how the ions follow a strain or a field, and directions in which it slides are pinned. That can leave one cell's modulus a fifth too high. The moduli are Voigt's averages, an upper bound. Neighbours are counted within 1.32 times the cation's usual distance to its three nearest anions, and their means are over the cations. The mean bond length averages each kind of bond's median. The formation energy is from the elements' crystals and molecules, whose runs had their own cutoff and k-meshes, with no correction. The electrons' responses are plain r²SCAN's. The spectrum is of independent electrons on a finer mesh, with the empty bands raised by HSE06's shift. Tauc's line is fitted where α is 30,000 to 200,000 per cm, and no gap is given where it ends well below the cells' lowest transitions. The index is at 633 nm, from ε∞ in a finite field, with that spectrum's dispersion.", "check_against_measurements": {"summary": "Against measurements on dense films and bulk glasses of oxides and oxynitrides, this method's mean error, and its root-mean-square error in a change, were: density 1% low and 5% (45 cases); Young's modulus 18% low and 21% (29 cases); index 1% high and 3% (34 cases); dielectric constant κ 3% low and 37% (76 cases); Tauc gap 13% low and 23% (31 cases, and 1 with no value). Over amorphous materials of all sorts, they were 1% high and 2% for 50 bond lengths, and 1% high and 13% for 53 coordination numbers. No formation energy or thermal conductivity was compared.", "properties": {"density": {"bar": "met", "least_change_taken_as_resolved": "12%"}, "Young's modulus": {"bar": "missed, with an error in a change of 21% (23% among films), against a bar of 11% and 64% for predicting no change", "least_change_taken_as_resolved": "26%"}, "refractive index": {"bar": "missed, with an error in a change of 4.1% among films, against a bar of 3.5% and 19% for predicting no change", "least_change_taken_as_resolved": "7%"}, "dielectric constant κ": {"bar": "missed, with an error in a change of 37% (45% among films), against a bar of 15% and 90% for predicting no change", "least_change_taken_as_resolved": "57%"}, "Tauc gap": {"bar": "missed, with an error in a change of 23%, against a bar of 9% and 39% for predicting no change", "least_change_taken_as_resolved": "26%"}, "mean bond length": {"bar": "missed, with an error in a change of 2.7% among films, against a bar of 2% and 22% for predicting no change", "least_change_taken_as_resolved": "4%"}, "mean coordination number": {"bar": "missed, with an error in a change of 13% (15% among films), against a bar of 10% and 69% for predicting no change", "least_change_taken_as_resolved": "17%"}}}, "caution": "Some of these results are doubtful; see the notes after them.", "atoms_in_the_cell": {"Al": 10, "B": 4, "N": 30, "O": 30, "Si": 27}, "density_g_per_cm3": 2.777, "youngs_modulus_gpa": 156.151, "mean_coordination": 4.024, "mean_bond_length_angstrom": 1.736, "formation_energy_ev_per_atom": -1.931, "static_dielectric_constant": 7.168, "refractive_index": 1.799, "tauc_gap_ev": 4.427, "bulk_modulus_gpa": 109.598, "shear_modulus_gpa": 61.84, "electronic_dielectric_constant": 3.161, "hse06_gap_between_levels_at_gamma_ev": 3.722, "failures": [], "structure_from_the_learned_potential": {"cubic_cell_side_angstrom": 10.578, "positions_angstrom": {"Al": [[8.899, 8.802, 0.337], [10.293, 0.443, 1.332], [0.412, 6.879, 9.747], [3.378, 2.85, 10.252], [0.512, 3.764, 9.317], [2.19, 10.075, 3.962], [7.324, 4.485, 9.58], [8.668, 2.383, 0.398], [0.072, 10.19, 6.347], [9.899, 6.159, 4.24]], "B": [[7.474, 2.019, 6.843], [2.809, 6.76, 7.662], [9.553, 1.26, 4.452], [6.356, 7.973, 5.734]], "N": [[7.511, 2.236, 1.901], [2.337, 9.435, 8.661], [6.171, 2.066, 7.438], [4.084, 9.035, 0.556], [1.791, 10.005, 5.701], [10.052, 6.271, 8.152], [9.955, 4.936, 2.676], [6.969, 8.501, 0.109], [5.484, 7.158, 6.123], [9.704, 2.594, 4.175], [2.364, 6.741, 9.081], [2.26, 3.523, 9.01], [9.141, 5.066, 5.557], [1.683, 3.263, 2.383], [1.299, 0.219, 2.454], [10.115, 8.662, 9.308], [4.889, 8.154, 8.869], [5.737, 0.106, 9.238], [10.321, 3.538, 7.636], [8.634, 0.233, 0.596], [9.547, 10.57, 4.826], [0.657, 5.027, 0.209], [3.529, 5.566, 7.422], [3.505, 4.741, 0.286], [7.34, 2.682, 5.577], [2.598, 8.425, 2.968], [7.113, 8.982, 5.205], [6.051, 5.831, 9.927], [9.57, 8.692, 6.565], [0.289, 0.534, 7.922]], "O": [[3.157, 1.643, 0.865], [7.872, 4.67, 7.964], [9.481, 6.888, 0.507], [8.531, 1.431, 7.431], [7.397, 4.292, 3.603], [7.632, 7.628, 8.284], [5.961, 4.432, 1.479], [5.451, 4.597, 5.905], [7.333, 2.597, 9.742], [10.102, 2.245, 1.595], [10.037, 2.29, 9.73], [4.348, 2.356, 5.571], [2.706, 7.723, 6.722], [5.171, 2.753, 3.156], [8.627, 4.365, 0.282], [5.285, 8.747, 3.109], [4.904, 2.74, 9.598], [2.174, 5.919, 2.371], [1.758, 8.077, 0.378], [3.553, 6.123, 4.62], [9.132, 7.728, 3.994], [10.264, 9.081, 1.664], [5.506, 0.382, 4.407], [3.205, 1.082, 3.552], [0.952, 10.526, 0.073], [5.882, 0.237, 1.253], [4.25, 9.975, 6.834], [7.585, 10.185, 3.003], [0.958, 6.669, 4.569], [4.63, 6.711, 1.718]], "Si": [[6.327, 9.701, 3.871], [5.051, 9.641, 8.158], [2.312, 1.643, 2.198], [5.055, 5.5, 0.722], [2.305, 6.735, 3.763], [2.994, 5.033, 9.016], [10.522, 3.316, 2.777], [4.164, 8.226, 2.069], [6.05, 1.808, 9.078], [9.938, 1.945, 8.083], [4.608, 1.666, 4.165], [4.459, 5.864, 5.984], [9.358, 4.912, 7.292], [2.011, 4.73, 1.33], [1.314, 9.204, 1.514], [6.447, 7.431, 9.426], [7.409, 0.596, 1.705], [5.695, 9.655, 0.138], [9.284, 7.808, 7.977], [3.107, 8.292, 9.808], [9.709, 5.367, 1.038], [8.856, 8.895, 5.051], [5.712, 3.057, 6.141], [2.69, 9.345, 6.94], [6.549, 3.397, 2.549], [8.394, 3.758, 4.783], [0.716, 9.984, 9.113]]}}, "structure_relaxed_by_dft": {"cubic_cell_side_angstrom": 10.564, "positions_angstrom": {"Al": [[8.88, 8.778, 0.348], [10.269, 0.435, 1.347], [0.427, 6.885, 9.746], [3.361, 2.829, 10.231], [0.508, 3.77, 9.29], [2.189, 10.054, 3.958], [7.318, 4.471, 9.565], [8.657, 2.373, 0.398], [0.068, 10.186, 6.337], [9.883, 6.155, 4.23]], "B": [[7.467, 2.001, 6.819], [2.804, 6.751, 7.643], [9.541, 1.275, 4.457], [6.346, 7.948, 5.735]], "N": [[7.499, 2.222, 1.905], [2.322, 9.425, 8.651], [6.168, 2.06, 7.427], [4.062, 9.015, 0.557], [1.782, 10.004, 5.695], [10.056, 6.271, 8.136], [9.947, 4.934, 2.676], [6.968, 8.473, 0.118], [5.448, 7.17, 6.154], [9.707, 2.611, 4.189], [2.373, 6.731, 9.071], [2.252, 3.523, 8.988], [9.124, 5.076, 5.546], [1.689, 3.259, 2.387], [1.302, 0.212, 2.451], [10.1, 8.652, 9.303], [4.896, 8.164, 8.882], [5.76, 0.101, 9.222], [10.31, 3.532, 7.607], [8.62, 0.236, 0.59], [9.537, 0.001, 4.811], [0.658, 5.025, 0.207], [3.52, 5.549, 7.401], [3.497, 4.739, 0.28], [7.331, 2.674, 5.555], [2.584, 8.404, 2.967], [7.094, 8.973, 5.212], [6.037, 5.813, 9.896], [9.553, 8.693, 6.561], [0.289, 0.539, 7.917]], "O": [[3.157, 1.625, 0.865], [7.88, 4.661, 7.956], [9.468, 6.881, 0.507], [8.53, 1.415, 7.404], [7.381, 4.3, 3.591], [7.631, 7.617, 8.27], [5.957, 4.414, 1.455], [5.473, 4.6, 5.897], [7.325, 2.592, 9.73], [10.092, 2.234, 1.604], [10.02, 2.303, 9.715], [4.327, 2.371, 5.575], [2.704, 7.724, 6.712], [5.154, 2.766, 3.161], [8.614, 4.355, 0.289], [5.256, 8.735, 3.123], [4.89, 2.736, 9.585], [2.179, 5.908, 2.368], [1.736, 8.058, 0.375], [3.554, 6.104, 4.608], [9.11, 7.721, 3.984], [10.234, 9.066, 1.675], [5.504, 0.398, 4.405], [3.194, 1.086, 3.559], [0.939, 10.504, 0.083], [5.864, 0.221, 1.245], [4.248, 9.963, 6.823], [7.563, 10.15, 2.991], [0.955, 6.656, 4.565], [4.643, 6.702, 1.712]], "Si": [[6.308, 9.686, 3.878], [5.089, 9.624, 8.124], [2.307, 1.636, 2.197], [5.051, 5.487, 0.709], [2.304, 6.727, 3.76], [3.004, 5.028, 8.999], [10.517, 3.314, 2.784], [4.147, 8.208, 2.071], [6.042, 1.806, 9.065], [9.924, 1.946, 8.068], [4.594, 1.676, 4.17], [4.462, 5.854, 5.972], [9.361, 4.915, 7.273], [2.01, 4.723, 1.324], [1.301, 9.196, 1.503], [6.445, 7.415, 9.413], [7.391, 0.584, 1.699], [5.686, 9.621, 0.126], [9.279, 7.801, 7.971], [3.096, 8.284, 9.789], [9.697, 5.361, 1.039], [8.835, 8.887, 5.046], [5.71, 3.054, 6.137], [2.687, 9.345, 6.932], [6.536, 3.392, 2.541], [8.377, 3.768, 4.775], [0.709, 9.973, 9.102]]}}, "notes_on_the_results": {"known_limit": "Over the 6 cells of amorphous Si₆₅Al₂₅B₁₀ oxynitride with 50% N, 4 of the 24 B atoms have only two neighbours. The learned potential's fast quench often leaves such atoms, so boron's coordination here, and the properties that depend on it, needn't be a real glass's."}, "run_times": ["melt and quench on the learned potential PET-MAD-S 1.6 (with VASP's single points, to correct its pressure), 6 runs (98 to 101 atoms): 4,175 to 7,965 s each on 4 vCPUs (AMD EPYC).", "r²SCAN+rVV10 relaxation in VASP, 6 runs (98 to 101 atoms): 170 to 438 s each on 16 vCPUs (AMD EPYC, Intel Xeon).", "r²SCAN response to a field in VASP, 4 runs (98 to 101 atoms): 603 to 1,260 s each on 16 vCPUs (AMD EPYC, Intel Xeon).", "r²SCAN+rVV10 force constants in VASP, 4 runs (98 to 101 atoms): 362 to 606 s each on 16 vCPUs (AMD EPYC, Intel Xeon).", "r²SCAN+rVV10 elastic constants in VASP, 6 runs (98 to 101 atoms): 465 to 1,484 s each on 16 vCPUs (AMD EPYC, Intel Xeon).", "HSE06 levels in VASP, 4 runs (98 to 101 atoms): 53 to 121 s each on 16 vCPUs (AMD EPYC).", "r²SCAN optical spectrum in VASP, 4 runs (98 to 101 atoms): 380 to 701 s each on 16 vCPUs (AMD EPYC, Intel Xeon)."]}